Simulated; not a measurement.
{"formula": "NaDyNiWO6", "space_group": "P2_1", "property": "infrared spectrum", "method": {"name": "r²SCAN+U (U = 2.4 eV on Ni and 3 eV on W), from the harmonic vibrations at Γ and the Born charges, with those charges from Berry phases, and with the electronic permittivity in HSE06", "program": "our DFT code", "known_error": "In our tests of r²SCAN on 200 measured infrared and Raman lines of 41 crystals, half of the frequencies were within 1.6% and nine in ten within 7%, soft ones worst, but no intensity was compared with a measurement; none of those tests used our PAW files with 4f in the core or was on a magnet."}, "notes": ["By symmetry, the optical modes are 29A + 28B, seen in both Raman and infrared spectra.", "Only a few kinds of bond are examined in naming a mode's motion, so it may also stretch others.", "The lines are at their harmonic, transverse frequencies. Stability away from Γ wasn't calculated. Intensities are areas, averaged over directions and for a mole of the formula as it's written. A relative one has the largest as 100. Brackets give the direction of the field that is absorbed. Only the main shares of the kinetic energy are given.", "The values leave out spin–orbit coupling.", "The remaining notes are on the crystal's structure and ground state.", "Dy is calculated as trivalent, with its 4f electrons held in the core, so their moment and levels are left out. Its PAW file is pslibrary's, regenerated with an added f projector that was set by agreement with VASP.", "In our tests on oxides of divalent Mn or Ni, the gap in r²SCAN with a U was mostly too narrow, by up to 1.8 eV.", "With spin–orbit coupling a gap in r²SCAN+U is usually too narrow, so it needn't be nearer the real one than the gap without.", "The ground state's values with spin–orbit coupling are our DFT code's without it, plus the changes that VASP finds in r²SCAN+U, since our DFT code can't add it with our PAW files that hold 4f electrons in the core.", "r²SCAN+U can choose the wrong magnetic order, or give one to a crystal that really has none."], "caution": "Some of these results are doubtful; see the notes after them.", "structure": {"cell": {"a": 5.314, "b": 5.496, "c": 7.741, "beta": 90.12}, "sites": [["Na", "2a", 0.2459, 0, 0.0015], ["Dy", "2a", 0.2653, 0.1027, 0.5007], ["Ni", "2a", 0.25, 0.5434, 0.7502], ["W", "2a", 0.2395, 0.5385, 0.2342], ["O", "2a", 0.0544, 0.2189, 0.7792], ["O", "2a", 0.0746, 0.2384, 0.2166], ["O", "2a", 0.1454, 0.5049, 0.4953], ["O", "2a", 0.3293, 0.568, 0.0092], ["O", "2a", 0.4401, 0.8175, 0.3139], ["O", "2a", 0.466, 0.8428, 0.687]], "relaxed_in": "r²SCAN+U (U = 2.4 eV on Ni and 3 eV on W)", "starting_structure": "a calculated one from the Open Quantum Materials Database"}, "values": {"infrared_active_lines": 57, "strongest_line_cm-1": 337, "its_intensity_km_per_mol": 820, "total_intensity_km_per_mol": 9084, "highest_polar_longitudinal_frequency_cm-1": 892, "lines": [{"frequency_cm-1": 88, "symmetry": "A (∥ b)", "relative_intensity": 0, "raman_active": true, "kinetic_energy": "W 54%, Dy 24%", "motion": "shifts WO₆ groups"}, {"frequency_cm-1": 99, "symmetry": "B (⊥ b)", "relative_intensity": 0, "raman_active": true, "kinetic_energy": "W 55%, Dy 23%", "motion": "shifts WO₆ groups"}, {"frequency_cm-1": 114, "symmetry": "A (∥ b)", "relative_intensity": 0, "raman_active": true, "kinetic_energy": "Dy 84%"}, {"frequency_cm-1": 129, "symmetry": "A (∥ b)", "relative_intensity": 0, "raman_active": true, "kinetic_energy": "Dy 44%, W 27%"}, {"frequency_cm-1": 130, "symmetry": "B (⊥ b)", "relative_intensity": 3, "raman_active": true, "kinetic_energy": "Dy 60%, W 17%"}, {"frequency_cm-1": 138, "symmetry": "B (⊥ b)", "relative_intensity": 2, "raman_active": true, "kinetic_energy": "Dy 54%, Ni 19%"}, {"frequency_cm-1": 141, "symmetry": "A (∥ b)", "relative_intensity": 7, "raman_active": true, "kinetic_energy": "Dy 34%, W 33%, O 24%"}, {"frequency_cm-1": 149, "symmetry": "A (∥ b)", "relative_intensity": 0, "raman_active": true, "kinetic_energy": "Dy 42%, Ni 26%"}, {"frequency_cm-1": 154, "symmetry": "A (∥ b)", "relative_intensity": 6, "raman_active": true, "kinetic_energy": "Na 37%, W 22%, O 21%"}, {"frequency_cm-1": 162, "symmetry": "B (⊥ b)", "relative_intensity": 7, "raman_active": true, "kinetic_energy": "Dy 38%, W 22%, O 17%"}, {"frequency_cm-1": 172, "symmetry": "A (∥ b)", "relative_intensity": 0, "raman_active": true, "kinetic_energy": "Na 80%"}, {"frequency_cm-1": 174, "symmetry": "B (⊥ b)", "relative_intensity": 4, "raman_active": true, "kinetic_energy": "Na 50%, Ni 21%"}, {"frequency_cm-1": 176, "symmetry": "B (⊥ b)", "relative_intensity": 9, "raman_active": true, "kinetic_energy": "Na 69%, O 15%"}, {"frequency_cm-1": 198, "symmetry": "A (∥ b)", "relative_intensity": 0, "raman_active": true, "kinetic_energy": "Na 55%, Ni 21%"}, {"frequency_cm-1": 206, "symmetry": "B (⊥ b)", "relative_intensity": 1, "raman_active": true, "kinetic_energy": "Na 35%, O 27%, Ni 20%"}, {"frequency_cm-1": 214, "symmetry": "B (⊥ b)", "relative_intensity": 3, "raman_active": true, "kinetic_energy": "O 65%, Na 24%"}, {"frequency_cm-1": 215, "symmetry": "A (∥ b)", "relative_intensity": 4, "raman_active": true, "kinetic_energy": "Ni 67%, O 15%"}, {"frequency_cm-1": 230, "symmetry": "B (⊥ b)", "relative_intensity": 19, "raman_active": true, "kinetic_energy": "Ni 42%, O 36%"}, {"frequency_cm-1": 241, "symmetry": "A (∥ b)", "relative_intensity": 6, "raman_active": true, "kinetic_energy": "Ni 72%"}, {"frequency_cm-1": 243, "symmetry": "B (⊥ b)", "relative_intensity": 10, "raman_active": true, "kinetic_energy": "Ni 61%, O 17%"}, {"frequency_cm-1": 247, "symmetry": "B (⊥ b)", "relative_intensity": 3, "raman_active": true, "kinetic_energy": "Ni 44%, O 33%, W 15%"}, {"frequency_cm-1": 247, "symmetry": "A (∥ b)", "relative_intensity": 3, "raman_active": true, "kinetic_energy": "O 60%"}, {"frequency_cm-1": 254, "symmetry": "A (∥ b)", "relative_intensity": 22, "raman_active": true, "kinetic_energy": "Na 36%, Ni 30%, O 29%"}, {"frequency_cm-1": 259, "symmetry": "A (∥ b)", "relative_intensity": 0, "raman_active": true, "kinetic_energy": "O 82%", "motion": "turns WO₆ groups"}, {"frequency_cm-1": 261, "symmetry": "B (⊥ b)", "relative_intensity": 15, "raman_active": true, "kinetic_energy": "O 42%, Ni 31%"}, {"frequency_cm-1": 280, "symmetry": "A (∥ b)", "relative_intensity": 4, "raman_active": true, "kinetic_energy": "O 77%", "motion": "bends WO₆ groups"}, {"frequency_cm-1": 285, "symmetry": "B (⊥ b)", "relative_intensity": 43, "raman_active": true, "kinetic_energy": "O 79%"}, {"frequency_cm-1": 304, "symmetry": "A (∥ b)", "relative_intensity": 53, "raman_active": true, "kinetic_energy": "O 87%"}, {"frequency_cm-1": 304, "symmetry": "B (⊥ b)", "relative_intensity": 36, "raman_active": true, "kinetic_energy": "O 85%", "motion": "bends WO₆ groups"}, {"frequency_cm-1": 322, "symmetry": "A (∥ b)", "relative_intensity": 7, "raman_active": true, "kinetic_energy": "O 88%", "motion": "bends WO₆ groups"}, {"frequency_cm-1": 323, "symmetry": "B (⊥ b)", "relative_intensity": 49, "raman_active": true, "kinetic_energy": "O 72%, W 18%", "motion": "bends WO₆ groups"}, {"frequency_cm-1": 337, "symmetry": "A (∥ b)", "relative_intensity": 100, "raman_active": true, "kinetic_energy": "O 78%"}, {"frequency_cm-1": 342, "symmetry": "B (⊥ b)", "relative_intensity": 53, "raman_active": true, "kinetic_energy": "O 89%", "motion": "bends WO₆ groups"}, {"frequency_cm-1": 347, "symmetry": "A (∥ b)", "relative_intensity": 7, "raman_active": true, "kinetic_energy": "O 92%", "motion": "bends WO₆ groups"}, {"frequency_cm-1": 359, "symmetry": "B (⊥ b)", "relative_intensity": 47, "raman_active": true, "kinetic_energy": "O 89%", "motion": "bends WO₆ groups"}, {"frequency_cm-1": 377, "symmetry": "B (⊥ b)", "relative_intensity": 89, "raman_active": true, "kinetic_energy": "O 87%", "motion": "bends WO₆ groups"}, {"frequency_cm-1": 394, "symmetry": "A (∥ b)", "relative_intensity": 1, "raman_active": true, "kinetic_energy": "O 94%", "motion": "bends WO₆ groups"}, {"frequency_cm-1": 411, "symmetry": "B (⊥ b)", "relative_intensity": 5, "raman_active": true, "kinetic_energy": "O 91%", "motion": "bends WO₆ groups"}, {"frequency_cm-1": 417, "symmetry": "A (∥ b)", "relative_intensity": 28, "raman_active": true, "kinetic_energy": "O 94%", "motion": "bends WO₆ groups"}, {"frequency_cm-1": 434, "symmetry": "B (⊥ b)", "relative_intensity": 33, "raman_active": true, "kinetic_energy": "O 94%", "motion": "bends WO₆ groups"}, {"frequency_cm-1": 457, "symmetry": "A (∥ b)", "relative_intensity": 6, "raman_active": true, "kinetic_energy": "O 95%", "motion": "bends WO₆ groups"}, {"frequency_cm-1": 472, "symmetry": "A (∥ b)", "relative_intensity": 16, "raman_active": true, "kinetic_energy": "O 99%", "motion": "bends WO₆ groups"}, {"frequency_cm-1": 494, "symmetry": "B (⊥ b)", "relative_intensity": 20, "raman_active": true, "kinetic_energy": "O 99%", "motion": "bends WO₆ groups"}, {"frequency_cm-1": 499, "symmetry": "A (∥ b)", "relative_intensity": 0, "raman_active": true, "kinetic_energy": "O 99%", "motion": "bends WO₆ groups"}, {"frequency_cm-1": 517, "symmetry": "B (⊥ b)", "relative_intensity": 6, "raman_active": true, "kinetic_energy": "O 99%"}, {"frequency_cm-1": 518, "symmetry": "A (∥ b)", "relative_intensity": 0, "raman_active": true, "kinetic_energy": "O 98%", "motion": "stretches Ni–O"}, {"frequency_cm-1": 548, "symmetry": "A (∥ b)", "relative_intensity": 20, "raman_active": true, "kinetic_energy": "O 100%", "motion": "stretches W–O antisymmetrically"}, {"frequency_cm-1": 559, "symmetry": "B (⊥ b)", "relative_intensity": 2, "raman_active": true, "kinetic_energy": "O 100%", "motion": "bends WO₆ groups"}, {"frequency_cm-1": 570, "symmetry": "B (⊥ b)", "relative_intensity": 63, "raman_active": true, "kinetic_energy": "O 99%", "motion": "stretches W–O antisymmetrically"}, {"frequency_cm-1": 603, "symmetry": "A (∥ b)", "relative_intensity": 16, "raman_active": true, "kinetic_energy": "O 95%", "motion": "stretches W–O antisymmetrically"}, {"frequency_cm-1": 604, "symmetry": "B (⊥ b)", "relative_intensity": 74, "raman_active": true, "kinetic_energy": "O 98%", "motion": "stretches W–O antisymmetrically"}, {"frequency_cm-1": 672, "symmetry": "A (∥ b)", "relative_intensity": 90, "raman_active": true, "kinetic_energy": "O 96%", "motion": "stretches W–O antisymmetrically"}, {"frequency_cm-1": 679, "symmetry": "B (⊥ b)", "relative_intensity": 11, "raman_active": true, "kinetic_energy": "O 95%", "motion": "stretches W–O antisymmetrically"}, {"frequency_cm-1": 746, "symmetry": "A (∥ b)", "relative_intensity": 0, "raman_active": true, "kinetic_energy": "O 93%", "motion": "stretches W–O antisymmetrically"}, {"frequency_cm-1": 794, "symmetry": "B (⊥ b)", "relative_intensity": 62, "raman_active": true, "kinetic_energy": "O 96%", "motion": "stretches W–O antisymmetrically"}, {"frequency_cm-1": 849, "symmetry": "B (⊥ b)", "relative_intensity": 36, "raman_active": true, "kinetic_energy": "O 98%", "motion": "stretches W–O"}, {"frequency_cm-1": 860, "symmetry": "A (∥ b)", "relative_intensity": 0, "raman_active": true, "kinetic_energy": "O 99%", "motion": "stretches W–O"}]}, "ground_state": {"method": "r²SCAN+U", "program": "our DFT code", "energy_above_hull_meV_per_atom": 2, "magnetic_order_without_4f_moments": "antiferromagnetic"}, "notes_on_the_results": {"notes": ["The field's k-mesh was a little too coarse. So HSE06's response is corrected by half of the change that PBEsol+U shows from that mesh to a converged one, since HSE06's electronic permittivity changed by about that share in our tests. Uncorrected, the mean electronic permittivity is 4.27. In our tests HSE06's electronic permittivity was 5% below the measured one in MnO, and 7 to 25% below PBEsol+U's in four oxides.", "The second strongest line, at 672 cm⁻¹, is 90% as strong as the strongest, so a small error could make them change places.", "The Born charges, as means over directions and each element's atoms, are 1.14 for Na, 3.77 for Dy, 2.52 for Ni, 6.80 for W and −2.37 for O. A line's dipole needn't follow from the mean Born charges, since their principal values run from −4.21 to −1.10 for O.", "The remaining notes are on the crystal's structure and ground state.", "The ground state's band edges weren't searched for again with spin–orbit coupling, so its gap with that may be too wide."]}, "run_times": {"this_property": ["Our DFT code, r²SCAN+U finite-difference Γ-point phonons with their ground state (40 atoms, 24 k-points, spin-polarised): 3.6 h on 16 vCPUs (AMD EPYC).", "Our DFT code, r²SCAN+U single point with Berry-phase polarisation, 61 runs (40 atoms, 45 k-points, spin-polarised): 42 s to 2.3 min each on 16 vCPUs, summing to 67 min.", "Our DFT code, HSE06 single point (40 atoms, 9 k-points, spin-polarised): 6.9 min on 16 vCPUs (Intel Xeon).", "Our DFT code, HSE06 DFPT permittivity and Born charges with their ground state (40 atoms, 9 k-points, spin-polarised): 42 min on 32 vCPUs (AMD EPYC).", "Our DFT code, PBEsol+U single point, 2 runs (40 atoms, spin-polarised): 48 s (24 k-points) and 2.1 min (96 k-points) on 16 vCPUs (AMD EPYC).", "Our DFT code, PBEsol+U single point with band energies, 3 runs (40 atoms, 96 k-points, spin-polarised): from 2.6 min (bands at 15 k-points) to 3.4 min (bands at 73 k-points) on 16 vCPUs (AMD EPYC), summing to 9.0 min.", "Our DFT code, PBEsol+U DFPT permittivity and Born charges with their ground state, 2 runs (40 atoms, spin-polarised): 4.5 min (9 k-points) and 25 min (24 k-points, 96-point k-mesh for the field's response in a reduced basis) on 16 vCPUs.", "Together these used 111 vCPU-hours."]}}